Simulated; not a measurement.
{"formula": "NaMnO2", "space_group": "Pmmn", "property": "refractive index and optical absorption", "method": {"name": "r²SCAN+U by independent particles, moved to HSE06's gap, without excitons, local fields, phonons or spin–orbit coupling", "program": "dft", "known_error": "We have no test on magnets, and in our tests on 54 other crystals with direct gaps over 1.2 eV, it missed the refractive index measured below the gap by 3% on average."}, "notes": ["In a magnet one shift for all transitions is crude, and those within an ion's own shell, which colour many such crystals, are missing.", "The onsets share the error of HSE06's gap. In our tests on 44 magnetic insulators of 3d metals, HSE06 missed the measured gap, mostly an edge of absorption, by 0.7 eV on average, and was usually too wide.", "The remaining notes are on the crystal's structure and ground state.", "In our tests on oxides, the gap in r²SCAN with a U missed measured ones by 0.5 eV on average, and was about as often too wide as too narrow.", "r²SCAN+U can choose the wrong magnetic order, or give one to a crystal that really has none."], "caution": "Some of these results are doubtful; see the notes after them.", "values": {"refractive_index_at_long_wavelengths": 1.97, "electronic_permittivity": 3.88, "refractive_index_at_589_nm": 2.02, "refractive_index_at_589_nm_by_polarisation": {"along a": 2.21, "along b": 1.85, "along c": 2.0}, "birefringence_at_long_wavelengths": 0.32, "birefringence_at_589_nm": 0.354, "abbe_number": 24, "onset_of_direct_absorption_at_1_per_μm_eV": 4.0, "onset_above_band_gap_eV": 0.57, "onset_of_direct_absorption_at_10_per_μm_eV": 5.0, "direct_absorption_at_589_nm_per_μm": 0, "efficiency_of_an_ideal_solar_cell_0.5_μm_thick_by_direct_absorption_percent": 0.4}, "structure": {"origin_choice": 2, "cell": {"a": 2.865, "b": 4.772, "c": 6.306}, "sites": [["Na", "2a", 0.25, 0.25, 0.122], ["Mn", "2a", 0.25, 0.25, 0.6238], ["O", "2b", 0.25, 0.75, 0.1727], ["O", "2b", 0.25, 0.75, 0.5839]], "relaxed_in": "r²SCAN+U (U = 1.7 eV on Mn)", "starting_structure": "a measured one from the Crystallography Open Database"}, "ground_state": {"method": "r²SCAN+U", "program": "dft", "energy_above_hull_meV_per_atom": 0, "magnetic_order": "antiferromagnetic"}, "notes_on_the_results": {"notes": ["Every transition is moved up by 1.41 eV, which makes the least direct gap 3.50 eV, as in HSE06. The band gap in HSE06 is 3.42 eV, and without phonons nothing is absorbed between the two.", "The transition across r²SCAN+U's least direct gap is forbidden or nearly so: its Kane energy 2|p|²/m is under 0.01 eV. The first transition at that point whose mean Kane energy is 1 eV or more lies 2.25 eV higher.", "Direct absorption that is under 1 per μm, but can still matter in a thick piece, begins at the least direct gap of 3.50 eV.", "Some polarisation reaches 1 per μm at 3.65 eV, and each has done so by 4.44 eV. But they don't all reach it at once until 4.79 eV. By axis, it is first reached at 3.89 eV along a, 3.65 eV along b and 4.44 eV along c.", "Up to 11 eV, the mean ε₂, smoothed, has peaks of 5.7 at 5.8 eV, 4.6 at 6.7 eV and 4.4 at 8.0 eV.", "The order of its spins splits polarisations that the given structure makes alike, so the spread of the onsets is unsure, and the birefringence may owe something to that order."]}, "run_times": {"this_property": ["HSE06 single point with band energies (16 atoms, 45 k-points, bands at 8 k-points, spin-polarised): 60 s on 16 vCPUs (AMD EPYC).", "r²SCAN+U single point with independent-particle optics, 2 runs (16 atoms, 216 k-points, spin-polarised): 45 s (1 k-point for the optics, 42 empty bands) and 12 min (62 empty bands) on 16 vCPUs (AMD EPYC).", "Together these used 3.6 vCPU-hours."]}}